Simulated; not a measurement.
{"formula": "Ti6FeGa2", "space_group": "P-62m", "property": "relaxed structure and formation energy", "method": {"name": "r²SCAN", "program": "dft", "known_error": "On magnetic metals in our tests, it missed measured formation enthalpies by 0.08 eV per atom and volumes by 2% on average. Its competing phases and elements may have used any of our builds. Put on one zero, their energies agreed within 0.13 meV per atom in nine of ten, but about one magnetic run in fifty ended in another state."}, "notes": ["A learned potential took the relaxation's first steps, and DFT finished it. No distortion of lower symmetry was looked for, except any that an order of spins or orbitals brings, so the crystal may be unstable against one.", "The hull is built from a list of measured and predicted phases of these elements, in the same method. Most of those were relaxed by a learned potential and then loosely by DFT, which in a few left the potential's cell as it was.", "In our tests the cohesive energies of 22 transition metals missed by 0.4 eV per atom on average, and a compound carries its elements' errors in proportion.", "The states at the Fermi level are averaged over about 0.1 eV.", "A label such as Ti1 counts that element's sites, in the structure's order.", "The formation energy is relative to ω-Ti (lower in r²SCAN than its usual form), ferromagnetic bcc Fe and α-Ga.", "Our list of phases has no other structure of this formula, so none was compared.", "r²SCAN puts the magnetic metals Cr, Fe and Co too low in energy beside many of their compounds, so one that has been made can seem unstable, most of all where that element is among its competing phases. In our tests, the formation energies of CoSb, Co₂P, Zr₂Co, HfCo₂, FeGe, FeSi and Cr₃Si lay about 0.1 to 0.2 eV per atom above measured ones, but those of Pt's alloys with Cr or Fe (CrPt₃, FePt, FePt₃ and Fe₃Pt) lay about as far below."], "caution": "Some of these results are doubtful; see the notes after them.", "values": {"formation_energy_eV_per_atom": -0.314, "energy_above_hull_meV_per_atom": 44, "cohesive_energy_eV_per_atom": 4.59, "band_gap_eV": 0.0, "states_at_fermi_level_per_eV_per_atom": 0.96, "unenhanced_sommerfeld_coefficient_mJ_per_K2_per_mol_of_atoms": 2.27, "density_g_per_cm3": 5.62, "volume_Å3_per_atom": 15.83, "magnetic_order": "ferrimagnetic", "kind_of_order_is_decided_in_this_method": true, "net_moment_μB_per_formula_unit": 1.25, "dimensions_of_bonding": 3, "is_polar": false, "nearest_neighbours_Å": {"Ti–Fe": 2.4, "Ti–Ga": 2.73}, "neighbours": {"Ti1": "4 Ga at 2.73 Å, 1 Fe at 2.87 Å and 8 Ti (4 at 2.95, 2 at 3.03 and 2 at 3.06 Å)", "Ti2": "2 Fe at 2.40 Å (79° apart), 2 Ga at 2.79 Å and 10 Ti at 2.95 to 3.19 Å", "Fe": "9 Ti (6 at 2.40 and 3 at 2.87 Å)", "Ga": "9 Ti (6 at 2.73 and 3 at 2.79 Å) and 2 Ga at 3.06 Å"}, "shortest_distances_of_other_pairs_Å": {"Fe–Fe": 3.06}, "lowest_mixture_of_other_formulas": [{"formula": "Ti3Ga", "space_group": "P6_3/mmc", "share_of_atoms": 0.444, "formation_energy_eV_per_atom": -0.346, "structure_is_from": "the Materials Project"}, {"formula": "Ti2Ga", "space_group": "P6_3/mmc", "share_of_atoms": 0.333, "formation_energy_eV_per_atom": -0.46, "structure_is_from": "the Materials Project"}, {"formula": "TiFe", "space_group": "Pm-3m", "share_of_atoms": 0.222, "formation_energy_eV_per_atom": -0.228, "structure_is_from": "the Materials Project"}], "energy_above_that_mixture_meV_per_atom": 44}, "structure": {"cell": {"a": 7.333, "c": 3.06}, "sites": [["Ti", "3f", 0.3919, 0, 0], ["Ti", "3g", 0.7486, 0, 0.5], ["Fe", "1a", 0, 0, 0], ["Ga", "2d", "1/3", "2/3", 0.5]], "relaxed_in": "r²SCAN", "before_relaxation": {"source": "a calculated one from the Alexandria database", "space_group": "P-62m", "cell": {"a": 7.355, "c": 3.067}, "sites": [["Ti", "3f", 0.3912, 0, 0], ["Ti", "3g", 0.7471, 0, 0.5], ["Fe", "1a", 0, 0, 0], ["Ga", "2d", "1/3", "2/3", 0.5]]}}, "notes_on_the_results": {"notes": ["The relaxed crystal is itself among the listed phases, one built by analogy with a form of Hf₆FeGa₂.", "DFT often gives a metal weak moments that the real one lacks, so this one's may not be real."]}, "run_times": {"relaxation_and_ground_state": ["The learned potential PET-OMat, first guess at the structure, which DFT may not use (9 atoms): 9 s on 4 vCPUs (AMD EPYC).", "r²SCAN single point, 8 runs: from 13 s (9 atoms, 300 k-points, light settings) to 94 s (9 atoms, 768 k-points, spin-polarised) on 4 vCPUs (AMD EPYC), summing to 7.0 min.", "r²SCAN single point, 7 runs (18 atoms, spin-polarised): from 45 s (216 k-points, light settings) to 88 s (320 k-points) on 16 vCPUs (AMD EPYC), summing to 7.1 min.", "r²SCAN relaxation, 3 runs (spin-polarised): from 22 s (9 atoms, 300 k-points, 6 steps) to 3.0 min (18 atoms, 135 k-points, 7 steps) on 16 vCPUs (AMD EPYC), summing to 4.3 min.", "r²SCAN single point, 2 runs (36 atoms, spin-polarised, light settings): 2.5 min (75 k-points) and 14 min (144 k-points) on 16 vCPUs (AMD EPYC).", "r²SCAN single point, 5 runs (spin-polarised, light settings): from 79 s (9 atoms, 300 k-points) to 6.0 min (18 atoms, 150 k-points) on 4 vCPUs (AMD EPYC), summing to 19 min.", "r²SCAN relaxation (18 atoms, 135 k-points, spin-polarised, 12 steps): 11 min on 16 vCPUs (AMD EPYC).", "r²SCAN single point with band energies (9 atoms, 768 k-points, bands at 152 k-points, spin-polarised): 36 s on 16 vCPUs (AMD EPYC).", "Together these used 12 vCPU-hours."]}}